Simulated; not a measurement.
{"formula": "Rb2NaPdF6", "space_group": "I4/mmm", "property": "band gap", "method": {"name": "HSE06, without phonons or spin–orbit coupling", "program": "dft", "known_error": "In our one test on a magnet of a 4d or 5d metal HSE06's gap was about 2 eV wider than the measured one, and in 44 magnetic insulators of 3d metals it missed by 0.7 eV on average."}, "notes": ["Whether the gap is direct is judged in the zone of the magnetic cell, which is twice as large as the crystal's primitive cell and folds its bands.", "Excitations within a partly filled d shell can absorb light far below this gap.", "The remaining notes are on the crystal's structure and ground state.", "r²SCAN can choose the wrong magnetic order, or give one to a crystal that really has none."], "caution": "The crystal's structure or ground state is in some doubt; see the notes after the results.", "structure": {"cell": {"a": 5.956, "c": 8.809}, "sites": [["Rb", "4d", 0, 0.5, 0.25], ["Na", "2a", 0, 0, 0], ["Pd", "2b", 0, 0, 0.5], ["F", "4e", 0, 0, 0.2527], ["F", "8h", 0.2669, 0.2669, 0]], "relaxed_in": "r²SCAN", "starting_structure": "a calculated one from the Materials Project"}, "values": {"band_gap_eV": 2.7, "gap_type": "indirect", "least_direct_gap_eV": 2.75, "sizes_of_the_largest_moments_within_atomic_spheres_μB": {"Pd": 0.62, "F": 0.12}}, "ground_state": {"method": "r²SCAN", "program": "dft", "energy_above_hull_meV_per_atom": 0, "band_gap_eV": 0.93, "magnetic_order": "antiferromagnetic", "kind_of_order_is_decided_in_this_method": false}, "notes_on_the_results": {"notes": ["The remaining notes are on the crystal's structure and ground state.", "Learned potentials relaxed some other structures of this formula and put them higher, and DFT didn't calculate them, so one may still be lower.", "The magnetic order is undecided, since the lowest states are too close to rank with confidence."]}, "run_times": {"this_property": ["HSE06 single point (20 atoms, 32 k-points, spin-polarised): 23 s on 16 vCPUs (AMD EPYC)."]}}